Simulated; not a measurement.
{"formula": "MoO3", "space_group": "Pnma", "property": "a calculation that gave no result", "of": "the optical frequencies, with the atoms that move in each", "method": {"name": "lattice dynamics at Γ, starting from the crystal as relaxed in vdW-DF-cx", "program": "VASP 6.6.1", "in_general": "The harmonic frequencies at the zone centre of the primitive cell are calculated in the ground state's own method and magnetic order, for a metal or an insulator. They leave out the longitudinal shift, anharmonicity and the rest of the zone, so they can't show that a crystal is stable. Against 15 or more crystals' measurements, r²SCAN's and HSE06's highest frequency was typically 2 or 3% off, more if soft. Our DFT code gives the force constants, or VASP the forces on displaced atoms, from which our own scripts take them. The scripts impose the crystal's symmetry and the acoustic sum rule, and find the modes."}, "notes": ["Its times may leave out other runs that it had begun."], "structure": {"cell": {"a": 14.394, "b": 3.695, "c": 3.894}, "sites": [["Mo", "4c", 0.1005, 0.25, 0.0715], ["O", "4c", 0.0849, 0.25, 0.5199], ["O", "4c", 0.2166, 0.25, 0.0315], ["O", "4c", 0.4363, 0.25, 0.4988]], "relaxed_in": "vdW-DF-cx", "starting_structure": "a measured one from the Crystallography Open Database"}, "notes_on_the_results": {"notes": ["VASP's energy converged, but its forces still moved by over 0.0005 eV/Å between restarts, which our script counted as an unconverged SCF. That test of ours is probably too strict here."]}, "run_times": {"this_calculation": ["VASP, vdW-DF-cx forces in one displaced cell for Γ phonons, 6 runs (16 atoms, 72 k-points): 3.1 to 4.2 min each on 16 vCPUs, summing to 22 min.", "VASP, vdW-DF-cx forces in one displaced cell for Γ phonons, with its SCF unconverged (16 atoms, 72 k-points): 6.3 min on 16 vCPUs (AMD EPYC).", "Together these used 7.6 vCPU-hours."]}}